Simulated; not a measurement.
{"property": "hyperfine couplings of a paramagnetic defect, as ESR and ENDOR would see them", "host": "β-Si₃N₄", "formula": "Si3N4", "defect": "C on a site of Si next to Mg on a site of Si", "symbol": "C_Si–Mg_Si", "charge": -1, "spin_S": "1/2", "method": "Every coupling is calculated by DFT, and not measured, in the plane-wave PAW program VASP 6.6.1 (a patched build), with the tensors as in Szász, Hornos, Marsman and Gali (Phys. Rev. B 88, 075202). Each is under its method's name: the screened hybrid HSE06; DD-PBE0, an unscreened hybrid with a share of 1/ε∞ = 0.248 of exact exchange (with ε∞ from r²SCAN in our DFT code); the meta-GGA r²SCAN; or the GGA PBEsol. With less exact exchange a trapped carrier tends to spread further. The cell has 168 sites, on r²SCAN's lattice from our DFT code, with the Γ point alone, a cutoff of 405 eV and the PAW files C, Mg_pv, N and Si_GW. The starting structure and the spin came from an earlier search over sites, shapes and spins, in r²SCAN and HSE06 in our DFT code. HSE06 relaxed it at that spin, aiming at forces under 0.05 eV/Å. Each method was then made self-consistent at that one structure and spin, from HSE06's orbitals. The contact term includes VASP's perturbative term for the core's polarisation at C and N, which VASP finds with a GGA's potential in every method. It leaves out the frozen core's polarisation at Mg and Si. The calculation is scalar-relativistic, with no spin–orbit coupling, and so has no g shift and no orbital term. It has no vibrations either. Nuclear spins, moments and abundances are from EasySpin's table, after Stone (IAEA INDC(NDS)-0658 and 0650).", "lab_check": "For nuclei other than transition-metal guests' own, the method passed its check against 73 measured couplings of 45 centres: HSE06's median error in a coupling's size was 7%, with 65 within 30%. DD-PBE0's was 7%, r²SCAN's 10% and PBEsol's 19%. HSE06's median error in 16 measured quadrupole couplings' sizes was 8%, and 58 of 71 centres had the point group of their source's model. Signs weren't checked, and many of the measured values were read from abstracts or from others' tables. Another 8 measured centres have no finished calculation.", "known_error": "In tests in HSE06 on a few centres, the largest coupling of the atom with the most spin changed by up to 7% in a cell twice as large (5 centres, in SiC, AlN, Si₃N₄ and HfO₂), by up to 3% with a higher cutoff and finer grids (9 centres), and by under 1% when relaxed further (10). In the first two of those tests, weaker couplings changed by up to 11% and 6%. All of those were at the Γ point. For five more centres in smaller cells of InGaZnO₄, In₂O₃ and ZnO, three of them at a mean-value point, the higher cutoff and finer grids changed none by over 4%. In narrower gaps the spin reaches further, and the errors are larger: for Se⁺ in Si, in PBEsol, 512 sites on a mesh changed the nearest Si's coupling by about 20%, and a weaker one by over a factor of two. Each PAW file was tested on a few small radicals or free ions, against all-electron X2C in PySCF in the same functional, with the coupling's operator by our own code. Each isotope below has VASP's error in a for the worst test with s-like spin, and for the worst with pure p or d spin, whose a comes from polarisation alone, where there was such a test. Those errors are percentages of the all-electron HSE06 value, and a positive one lies on the side away from zero. With p or d spin, much of r²SCAN's and PBEsol's difference from HSE06 in a is this error in the core's treatment, so b and the atoms' spins compare the functionals more fairly. The field gradients weren't tested in that way. Quadrupole couplings of B, Zn, Ga, Ge and In may be somewhat off. Searching 61 defects again, with three times the random moves, found a lower state at 7 of their 183 stable charges (4%).", "definitions": "Couplings are for H = S·A·I, with the state's whole spin S, and include the sign of the isotope's magnetic moment. The isotropic part a is the contact term. The axial part b is half of the dipolar principal value of largest size, so an axial tensor has a + 2b along its axis and a − b across it. At g = 2, 28.0 MHz splits a line by 1 mT. Vzz is the electric field gradient's principal value of largest size, and η is |Vxx − Vyy|/|Vzz|. In the methods other than HSE06, b and Vzz are from the principal values whose axes lie nearest to HSE06's. An atom's spin is the net spin, in electrons, of all the space that is nearer to it than to any other atom, so a vacancy's is shared among its neighbours. The parts by angular momentum are those within its PAW sphere, which misses much of a diffuse orbital and can take in some of a neighbour's. Places are in Å from the defect's middle. They and the axes are in the Cartesian frame of the primitive cell below. A small v is a vacancy.", "structure_in_HSE06": {"in_words": "One C lies 0.78 Å from a 4-fold site of Si, with 3 N at 1.31 to 1.42 Å. One Mg lies on a 4-fold site of Si, with 4 N at 1.94 to 2.02 Å. Those two atoms are 2.95 Å apart.", "atoms_as_element_x_y_z_spin": ["C -0.35 0.16 1.42 0.00", "Mg 0.35 -0.16 -1.42 0.00", "N -0.06 0.80 0.31 0.00", "N -1.09 -1.03 1.38 0.00", "N 0.00 0.71 2.68 0.00", "N -1.19 -1.32 -1.58 0.00", "N 1.89 -1.39 -1.37 0.25", "N 0.36 0.81 -3.15 0.00", "N 1.82 -1.34 1.22 0.65"]}, "spin_on_all_atoms_by_element": {"HSE06": {"C": 0.0, "Mg": 0.0, "N": 0.98, "Si": 0.02}, "DD-PBE0": {"C": 0.0, "Mg": 0.0, "N": 0.98, "Si": 0.02}, "r²SCAN": {"C": 0.0, "Mg": 0.0, "N": 0.98, "Si": 0.02}, "PBEsol": {"C": 0.0, "Mg": 0.0, "N": 0.96, "Si": 0.04}}, "isotopes": {"¹³C": {"I": "1/2", "γ/2π_MHz/T": 10.708, "natural_abundance_percent": 1.07, "tests_on_radicals": {"with s-like spin": {"all_electron_a_in_HSE06_MHz": 288, "VASP's_error_percent": {"HSE06": 1, "r²SCAN": 9, "PBEsol": 5}}, "with pure p spin": {"all_electron_a_in_HSE06_MHz": 83.2, "VASP's_error_percent": {"HSE06": 5, "r²SCAN": 40, "PBEsol": 19}}, "VASP's_error_in_b_in_HSE06_percent": 3}}, "²⁵Mg": {"I": "5/2", "γ/2π_MHz/T": -2.608, "Q_barn": 0.199, "natural_abundance_percent": 10.0, "tests_on_radicals": {"with s-like spin": {"all_electron_a_in_HSE06_MHz": -177, "VASP's_error_percent": {"HSE06": 0, "r²SCAN": -6, "PBEsol": 0}}, "VASP's_error_in_b_in_HSE06_percent": 1}}, "¹⁴N": {"I": "1", "γ/2π_MHz/T": 3.078, "Q_barn": 0.02044, "natural_abundance_percent": 99.632, "tests_on_radicals": {"with s-like spin": {"all_electron_a_in_HSE06_MHz": 127, "VASP's_error_percent": {"HSE06": 2, "r²SCAN": 13, "PBEsol": 5}}, "with pure p spin": {"all_electron_a_in_HSE06_MHz": 26.2, "VASP's_error_percent": {"HSE06": 6, "r²SCAN": 67, "PBEsol": 22}}, "VASP's_error_in_b_in_HSE06_percent": 3}}, "²⁹Si": {"I": "1/2", "γ/2π_MHz/T": -8.465, "natural_abundance_percent": 4.6832, "tests_on_radicals": {"with s-like spin": {"all_electron_a_in_HSE06_MHz": -416, "VASP's_error_percent": {"HSE06": 1, "r²SCAN": -5, "PBEsol": 2}}, "with pure p spin": {"all_electron_a_in_HSE06_MHz": -145, "VASP's_error_percent": {"HSE06": 3, "r²SCAN": -15, "PBEsol": 8}}, "VASP's_error_in_b_in_HSE06_percent": -1}}}, "about_the_shells": "No symmetry was imposed on the runs. The approximate point group has those of the crystal's operations that keep the nearby atoms within 0.07 Å (0.2 Å in a flexible network, if its bonds match), and the main spins and their couplings within 15%, in HSE06 or on a mesh if one was run. Spins and tensors are averaged over it, since the supercell and its k-point often have less symmetry than the defect. Where they split like nuclei by more than that, the group found is too low. A shell is the nuclei of one element that lie about as far from the defect's middle and whose principal values match within about 5% of the largest, by symmetry or by chance. Its values are their mean, and its place, neighbours and axis are those of one of them. Only the defect's own atoms, those with the most spin and the most strongly coupled are given, and none that lies nearly as close to the defect's image in the next cell. The values are for one frozen structure, whose spin can be gathered on fewer atoms than ESR finds. A real centre that hops or tunnels between like distortions shows their average, and one on another of the host's sites may differ.", "approximate_point_group": "C1", "shells": [{"nucleus": "¹³C", "count": 1, "role": "the defect's own", "place_Å": "-0.35 0.16 1.42", "from_the_nearest_atom_with_the_most_spin_Å": 2.65, "neighbours": "3 N at 1.31 to 1.42 Å", "spin_on_each_atom": {"HSE06": -0.001, "DD-PBE0": -0.001, "r²SCAN": -0.001, "PBEsol": -0.001}, "isotropic_a_MHz": {"HSE06": 0.1, "DD-PBE0": 0.09, "r²SCAN": 0.12, "PBEsol": 0.06}, "core's_part_of_a_in_HSE06_MHz": -0.04, "axial_b_MHz": {"HSE06": 0.65, "DD-PBE0": 0.65, "r²SCAN": 0.64, "PBEsol": 0.57}, "principal_values_in_HSE06_MHz": [1.4, -0.67, -0.44], "axis_of_b_in_HSE06": "0.82 -0.56 -0.12"}, {"nucleus": "²⁵Mg", "count": 1, "role": "the defect's own", "place_Å": "0.35 -0.16 -1.42", "from_the_nearest_atom_with_the_most_spin_Å": 3.24, "neighbours": "4 N at 1.94 to 2.02 Å", "spin_on_each_atom": {"HSE06": -0.002, "DD-PBE0": -0.002, "r²SCAN": -0.002, "PBEsol": -0.001}, "spin_in_its_sphere_in_HSE06": {"s": -0.001, "p": -0.001}, "isotropic_a_MHz": {"HSE06": 1.21, "DD-PBE0": 1.2, "r²SCAN": 1.22, "PBEsol": 1.28}, "axial_b_MHz": {"HSE06": -0.11, "DD-PBE0": -0.11, "r²SCAN": -0.11, "PBEsol": -0.11}, "principal_values_in_HSE06_MHz": [1.39, 1.26, 0.99], "axis_of_b_in_HSE06": "0.64 -0.54 0.55", "quadrupole_coupling_eQVzz/h_MHz": {"HSE06": 6.54, "DD-PBE0": 6.52, "r²SCAN": 6.51, "PBEsol": 6.05}, "η_in_HSE06": 0.29}, {"nucleus": "¹⁴N", "count": 1, "role": "the one with the most spin in HSE06", "place_Å": "1.82 -1.34 1.22", "neighbours": "2 Si at 1.70 Å", "spin_on_each_atom": {"HSE06": 0.651, "DD-PBE0": 0.653, "r²SCAN": 0.626, "PBEsol": 0.546}, "spin_in_its_sphere_in_HSE06": {"s": 0.018, "p": 0.435}, "isotropic_a_MHz": {"HSE06": 28.3, "DD-PBE0": 27.9, "r²SCAN": 45.7, "PBEsol": 20.1}, "core's_part_of_a_in_HSE06_MHz": -31.6, "axial_b_MHz": {"HSE06": 31.9, "DD-PBE0": 32.0, "r²SCAN": 31.3, "PBEsol": 26.3}, "principal_values_in_HSE06_MHz": [92.2, -3.93, -3.29], "axis_of_b_in_HSE06": "0.01 0.00 1.00", "quadrupole_coupling_eQVzz/h_MHz": {"HSE06": 4.21, "DD-PBE0": 4.23, "r²SCAN": 3.99, "PBEsol": 3.38}, "η_in_HSE06": 0.76}, {"nucleus": "¹⁴N", "count": 1, "place_Å": "1.89 -1.39 -1.37", "from_the_nearest_atom_with_the_most_spin_Å": 2.59, "neighbours": "2 Si at 1.68 Å and 1 Mg at 1.97 Å", "spin_on_each_atom": {"HSE06": 0.246, "DD-PBE0": 0.244, "r²SCAN": 0.256, "PBEsol": 0.281}, "spin_in_its_sphere_in_HSE06": {"s": 0.011, "p": 0.173}, "isotropic_a_MHz": {"HSE06": 23.6, "DD-PBE0": 23.4, "r²SCAN": 28.7, "PBEsol": 19.0}, "core's_part_of_a_in_HSE06_MHz": -12.6, "axial_b_MHz": {"HSE06": 13.0, "DD-PBE0": 12.9, "r²SCAN": 13.5, "PBEsol": 14.0}, "principal_values_in_HSE06_MHz": [49.5, 10.7, 10.5], "axis_of_b_in_HSE06": "-0.02 0.01 1.00", "quadrupole_coupling_eQVzz/h_MHz": {"HSE06": -1.94, "DD-PBE0": -1.94, "r²SCAN": -1.97, "PBEsol": -2.01}, "η_in_HSE06": 0.19}, {"nucleus": "²⁹Si", "count": 1, "place_Å": "3.34 -0.59 1.30", "from_the_nearest_atom_with_the_most_spin_Å": 1.7, "neighbours": "4 N at 1.70 to 1.74 Å", "spin_on_each_atom": {"HSE06": 0.008, "DD-PBE0": 0.008, "r²SCAN": 0.005, "PBEsol": 0.01}, "spin_in_its_sphere_in_HSE06": {"s": -0.003, "p": -0.004, "d": 0.008}, "isotropic_a_MHz": {"HSE06": 28.4, "DD-PBE0": 28.3, "r²SCAN": 27.9, "PBEsol": 21.6}, "axial_b_MHz": {"HSE06": -0.79, "DD-PBE0": -0.79, "r²SCAN": -0.81, "PBEsol": -0.91}, "principal_values_in_HSE06_MHz": [29.9, 28.4, 26.8]}, {"nucleus": "²⁹Si", "count": 1, "place_Å": "1.54 -3.02 1.29", "from_the_nearest_atom_with_the_most_spin_Å": 1.7, "neighbours": "4 N at 1.70 to 1.75 Å", "spin_on_each_atom": {"HSE06": 0.009, "DD-PBE0": 0.009, "r²SCAN": 0.007, "PBEsol": 0.012}, "spin_in_its_sphere_in_HSE06": {"s": -0.003, "p": -0.004, "d": 0.009}, "isotropic_a_MHz": {"HSE06": 27.1, "DD-PBE0": 27.1, "r²SCAN": 26.7, "PBEsol": 20.4}, "axial_b_MHz": {"HSE06": -0.96, "DD-PBE0": -0.96, "r²SCAN": -0.98, "PBEsol": -1.08}, "principal_values_in_HSE06_MHz": [28.9, 27.3, 25.2]}, {"nucleus": "²⁹Si", "count": 1, "place_Å": "3.36 -0.61 -1.55", "from_the_nearest_atom_with_the_most_spin_Å": 3.25, "neighbours": "4 N at 1.68 to 1.75 Å", "spin_on_each_atom": {"HSE06": 0.003, "DD-PBE0": 0.003, "r²SCAN": 0.003, "PBEsol": 0.007}, "spin_in_its_sphere_in_HSE06": {"s": -0.001, "p": -0.001, "d": 0.004}, "isotropic_a_MHz": {"HSE06": 12.5, "DD-PBE0": 12.4, "r²SCAN": 13.2, "PBEsol": 11.4}, "axial_b_MHz": {"HSE06": -0.65, "DD-PBE0": -0.65, "r²SCAN": -0.69, "PBEsol": -0.68}, "principal_values_in_HSE06_MHz": [13.6, 12.8, 11.2], "axis_of_b_in_HSE06": "-0.18 -0.20 0.96"}, {"nucleus": "²⁹Si", "count": 1, "place_Å": "1.55 -3.02 -1.54", "from_the_nearest_atom_with_the_most_spin_Å": 3.24, "neighbours": "4 N at 1.68 to 1.75 Å", "spin_on_each_atom": {"HSE06": 0.004, "DD-PBE0": 0.004, "r²SCAN": 0.004, "PBEsol": 0.008}, "spin_in_its_sphere_in_HSE06": {"s": -0.001, "p": -0.001, "d": 0.004}, "isotropic_a_MHz": {"HSE06": 11.4, "DD-PBE0": 11.3, "r²SCAN": 11.9, "PBEsol": 10.4}, "axial_b_MHz": {"HSE06": -0.67, "DD-PBE0": -0.68, "r²SCAN": -0.75, "PBEsol": -0.81}, "principal_values_in_HSE06_MHz": [12.6, 11.5, 10.0]}], "agreement_between_methods": {"about": "Each is against HSE06. The overlap is 1 − Σ|s − s′|/Σ(|s| + |s′|) over all atoms, and is 1 where their spins are the same. The counts and the mean are over the shells above that have a principal value of 5 MHz or more in HSE06, and the mean is of the changes' sizes, in the principal value whose axis lies nearest to that of HSE06's largest. DD-PBE0 has nearly HSE06's share of exact exchange in this host, so their agreement is little test.", "DD-PBE0": {"overlap_of_the_atoms'_spins": 1.0, "shells_with_the_same_sign_of_a": "6 of 6", "same_strongest_shell": true, "mean_change_in_the_largest_principal_value_percent": 0}, "r²SCAN": {"overlap_of_the_atoms'_spins": 0.97, "shells_with_the_same_sign_of_a": "6 of 6", "same_strongest_shell": true, "mean_change_in_the_largest_principal_value_percent": 7}, "PBEsol": {"overlap_of_the_atoms'_spins": 0.9, "shells_with_the_same_sign_of_a": "6 of 6", "same_strongest_shell": true, "mean_change_in_the_largest_principal_value_percent": 14}}, "host_crystal": {"space_group": "P6_3/m", "primitive_cell_Å": ["0.0000 0.0000 -2.9061", "3.8027 -6.5865 0.0000", "-7.6055 0.0000 0.0000"], "supercell_matrix": [[0, 2, 1], [0, 1, -1], [-4, -1, 0]], "nearest_image_Å": 13.2}, "run_times": ["a rough start in PBEsol or PBEsol+U, an HSE06 relaxation, and the couplings in HSE06 and then in the three other methods, in VASP (168 atoms): 4,402 s on 16 vCPUs (AMD EPYC)."]}